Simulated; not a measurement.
{"formula": "Ca2Pt4ZnAl3", "space_group": "P-4m2", "property": "optical response and colour of a metal", "method": {"name": "r²SCAN", "program": "dft", "known_error": "In our tests on 21 metals, its reflectance near 633 nm missed the measured one by 4 percentage points in the median, but by 19 to 28 in copper, TiN and AuAl₂, and in an earlier test by 38 in VN."}, "notes": ["The spectrum is that of independent particles, without local fields or spin–orbit coupling. The free electrons' damping isn't calculated, but taken as 0.1 eV. The transitions between bands are smeared by 0.1 eV, and their lifetimes, which would smooth peaks and dips, are left out.", "A reflectance is a flat surface's at normal incidence, and the colour is that of its mirror reflection in daylight. They and ε are means over polarisations. The film is free-standing and has that mean ε, and the sunlight is AM1.5G. The sphere is far smaller than the wavelength, and a value for a range is a mean over photon energy.", "The lowest plasmon is taken as the first energy at which ε₁ rises through zero with an ε₂ under 2, or under 5 if that zero is sharp. The strongest peak of energy loss can lie far higher. Over 8 eV ε₁ often grazes zero, so the plasmon can be many eV wide, and another zero could have counted. Its energy hasn't been tested against measurement."], "values": {"unscreened_plasma_energy_of_free_electrons_eV": 4.11, "least_unscreened_plasma_energy_over_polarisations_eV": 3.77, "polarisation_of_plasmon_and_onset": "across c", "lowest_plasmon_eV": 13.77, "interband_onset_eV": null, "reflectance_percent": {"450 nm": 57, "550 nm": 65, "633 nm": 67, "650 nm": 68}, "permittivity_at_633_nm": {"ε1": -11, "ε2": 16}, "interband_ε2": {"0.5 eV": 97, "0.75 eV": 68, "1 eV": 49, "1.25 eV": 32, "1.5 eV": 25, "2 eV": 15, "3 eV": 7.6, "5 eV": 6.1}, "plasmonic_quality_−ε1/ε2_at_633_nm": 0.72, "colour_CIELAB": {"L*": 85, "a*": -1, "b*": 7, "C*": 8}, "sunlight_absorbed_by_an_opaque_piece_percent": 32, "daylight_through_a_10_nm_film_percent": 31, "width_of_hyperbolic_range_eV": 0.0, "absorption_of_a_small_sphere_in_water_um2_per_um3": {"400 to 700 nm": 26, "700 to 1350 nm": 4.1}, "mean_interband_ε2_from_800_to_2500_nm": 50}, "structure": {"cell": {"a": 4.145, "c": 10.722}, "sites": [["Ca", "2g", 0, 0.5, 0.2544], ["Pt", "1a", 0, 0, 0], ["Pt", "1b", 0.5, 0.5, 0], ["Pt", "2g", 0, 0.5, 0.6394], ["Zn", "1c", 0.5, 0.5, 0.5], ["Al", "1d", 0, 0, 0.5], ["Al", "2g", 0, 0.5, 0.8698]], "relaxed_in": "r²SCAN", "starting_structure": "a calculated one from the Alexandria database"}, "ground_state": {"method": "r²SCAN", "program": "dft", "energy_above_hull_meV_per_atom": 7, "magnetic_order": "none"}, "notes_on_the_results": {"notes": ["The free electrons' plasma energy is 4.11 eV (4.3 across c and 3.8 along c). The plasmon is given for light polarised across c, where the crystal conducts best. That polarisation's ε₁ first rises through zero at 7.40 eV, but with an ε₂ of 2.7 that is too damped to count as a plasmon. With such a loss a zero counts only if its width is under a fifth of its energy, and this one's width is 2.16 eV. The lowest zero that is sharp, or has little loss, is the plasmon at 13.77 eV.", "For light polarised across c, the ε₂ of the transitions between bands is already over 1 at 0.3 eV, the lowest energy that is looked at, so no onset is given. A clear window, in which it stays under 1 just above the plasmon, is looked for only where the plasmon lies under 5 eV.", "At 633 nm, by axis, ε is −8.4 + 17i across c and −17 + 13i along c. Depending on the polarisation, it reflects 63% across c and 77% along c, a contrast of 14 points.", "The absorption of a small sphere of it in water has no strong, clear peak between 0.5 and 5 eV, but rises to 68 μm² per μm³ by 5 eV. The sphere's plasmon needs ε₁ near −3.5 and a small ε₂.", "From 3.34 eV to 5.00 eV, ε₁ is negative for one polarisation and positive for another, and that is the widest of several such stretches. But to count as hyperbolic it has to be larger in size than ε₂ in both, and no such range is 0.05 eV wide. Within that stretch it comes nearest at 3.68 eV, where ε is −2.7 + 7.1i across c and 0.94 + 5.9i along c."]}, "run_times": {"this_property": ["r²SCAN single point with independent-particle optics (10 atoms, 324 k-points, 162-point k-mesh for the optics, 144 bands, k·p interpolation between the k-points): 2.0 min on 4 vCPUs (AMD EPYC)."]}}